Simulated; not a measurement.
{"formula": "CaPd4ZnGa2", "space_group": "R-3m", "property": "optical response and colour of a metal", "method": {"name": "r²SCAN", "program": "dft", "known_error": "In our tests on 21 metals, its reflectance near 633 nm missed the measured one by 4 percentage points in the median, but by 19 to 28 in copper, TiN and AuAl₂, and in an earlier test by 38 in VN."}, "notes": ["The spectrum is that of independent particles, without local fields or spin–orbit coupling. The free electrons' damping isn't calculated, but taken as 0.1 eV. The transitions between bands are smeared by 0.1 eV, and their lifetimes, which would smooth peaks and dips, are left out.", "A reflectance is a flat surface's at normal incidence, and the colour is that of its mirror reflection in daylight. They and ε are means over polarisations. The film is free-standing and has that mean ε, and the sunlight is AM1.5G. The sphere is far smaller than the wavelength, and a value for a range is a mean over photon energy.", "The lowest plasmon is taken as the first energy at which ε₁ rises through zero with an ε₂ under 2, or under 5 if that zero is sharp. The strongest peak of energy loss can lie far higher. Over 8 eV ε₁ often grazes zero, so the plasmon can be many eV wide, and another zero could have counted. Its energy hasn't been tested against measurement."], "structure": {"cell": {"a": 4.305, "c": 25.128}, "sites": [["Ca", "3a", 0, 0, 0], ["Pd", "6c", 0, 0, 0.131], ["Pd", "6c", 0, 0, 0.4026], ["Zn", "3b", 0, 0, 0.5], ["Ga", "6c", 0, 0, 0.2411]], "relaxed_in": "r²SCAN", "starting_structure": "a calculated one from the Alexandria database"}, "values": {"unscreened_plasma_energy_of_free_electrons_eV": 5.71, "least_unscreened_plasma_energy_over_polarisations_eV": 4.54, "polarisation_of_plasmon_and_onset": "across c", "lowest_plasmon_eV": 12.29, "interband_onset_eV": null, "reflectance_percent": {"450 nm": 44, "550 nm": 59, "633 nm": 67, "650 nm": 68}, "permittivity_at_633_nm": {"ε1": -7.5, "ε2": 11}, "interband_ε2": {"0.5 eV": 89, "0.75 eV": 39, "1 eV": 17, "1.25 eV": 11, "1.5 eV": 9.7, "2 eV": 10, "3 eV": 6.8, "5 eV": 5.7}, "plasmonic_quality_−ε1/ε2_at_633_nm": 0.67, "colour_CIELAB": {"L*": 81, "a*": 1, "b*": 14, "C*": 14}, "sunlight_absorbed_by_an_opaque_piece_percent": 31, "daylight_through_a_10_nm_film_percent": 40, "width_of_hyperbolic_range_eV": 0.0, "absorption_of_a_small_sphere_in_water_um2_per_um3": {"400 to 700 nm": 31, "700 to 1350 nm": 4.5}, "mean_interband_ε2_from_800_to_2500_nm": 26}, "ground_state": {"method": "r²SCAN", "program": "dft", "energy_above_hull_meV_per_atom": 108, "magnetic_order": "none"}, "notes_on_the_results": {"notes": ["The free electrons' plasma energy is 5.71 eV (6.2 across c and 4.5 along c). The plasmon is given for light polarised across c, where the crystal conducts best. That polarisation's ε₁ first rises through zero at 3.43 eV, but with an ε₂ of 6.0 that is too damped to count as a plasmon. The lowest zero that is sharp, or has little loss, is the plasmon at 12.29 eV.", "Up to 8 eV, the mean ε₂ of the transitions between bands has a local peak of 7.3 at 4.3 eV. For light polarised across c, the ε₂ of the transitions between bands is already over 1 at 0.3 eV, the lowest energy that is looked at, so no onset is given. A clear window, in which it stays under 1 just above the plasmon, is looked for only where the plasmon lies under 5 eV.", "At 633 nm, by axis, ε is −9.0 + 6.6i across c and −4.6 + 21i along c. Depending on the polarisation, it reflects 71% across c and 59% along c, a contrast of 12 points.", "The absorption of a small sphere of it in water has no strong, clear peak between 0.5 and 5 eV, but rises to 75 μm² per μm³ by 5 eV. The sphere's plasmon needs ε₁ near −3.5 and a small ε₂.", "From 4.32 eV to 5.12 eV, ε₁ is negative for one polarisation and positive for another, and that is the widest of several such stretches. But to count as hyperbolic it has to be larger in size than ε₂ in both, and no such range is 0.05 eV wide. Within that stretch it comes nearest at 4.60 eV, where ε is −1.2 + 7.0i across c and 0.72 + 5.3i along c."]}, "run_times": {"this_property": ["r²SCAN single point with independent-particle optics (8 atoms, 500 k-points, 128 bands, k·p interpolation between the k-points): 77 s on 4 vCPUs (AMD EPYC)."]}}